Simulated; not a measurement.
{"formula": "KNF6", "space_group": "R-3m", "property": "spin–orbit splittings at the band edges", "method": {"name": "r²SCAN with spin–orbit coupling", "program": "dft", "known_error": "In our tests on 11 semiconductors with no atom heavier than tellurium, r²SCAN's split-off energies were typically 5% under the measured ones (in Carrier and Wei, arXiv:cond-mat/0403409), while its gaps are usually too narrow, and its spin splittings have had only one test against measurement (Sakano et al., arXiv:1205.3005)."}, "notes": ["The bands, and so the gap, were made self-consistent with spin–orbit coupling, with no atom moved.", "The crystal has an inversion, which with time reversal keeps every level twofold, so no band's spins are split.", "Coordinates of k are in the reciprocal axes of the conventional cell.", "The remaining notes are on the crystal's structure and ground state.", "The gap of a halide in r²SCAN is typically 25 to 35% too narrow, by our tests."], "structure": {"cell": {"a": 5.112, "c": 13.491}, "sites": [["K", "3a", 0, 0, 0], ["N", "3b", 0, 0, 0.5], ["F", "18h", 0.1442, 0.8558, 0.4333]], "relaxed_in": "r²SCAN", "starting_structure": "a calculated one, made by putting other elements into a structure from the Materials Project or the Crystallography Open Database and relaxing it with the learned potential PET-OMat"}, "values": {"r²SCAN_gap_without_the_coupling_eV": 2.39, "r²SCAN_gap_with_the_coupling_eV": 2.38, "valence_top_at": "zone-boundary point k = (0, 0, 1.5)", "conduction_bottom_at": "Γ", "valence_spin_splitting_meV": 0, "valence_spin_splitting_coefficient_α_eV_Å": 0, "conduction_spin_splitting_meV": 0, "conduction_spin_splitting_coefficient_α_eV_Å": 0}, "ground_state": {"method": "r²SCAN", "program": "dft", "energy_above_hull_meV_per_atom": 251, "magnetic_order": "none"}, "notes_on_the_results": {"notes": ["Without the coupling, the valence edge at the zone-boundary point k = (0, 0, 1.5) has three levels within 197 meV. With it, the second pair of levels there lies 21 meV lower than the first, and the third 210 meV lower. The closest fit to one threefold level has a split-off energy of 34 meV. That doesn't count as a value, since unrelated levels can fit so small an energy by chance.", "Without the coupling, the conduction edge isn't a threefold level that lies clear of the other bands, so it gets no split-off energy."]}, "run_times": {"this_property": ["r²SCAN+SOC single point with band energies (8 atoms, 108 k-points, with a search for the band edges over many further k-points): 3 s on 16 vCPUs (AMD EPYC)."]}}